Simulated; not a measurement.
{"step": "TiCpCl3* → TiCl3* + (Cp)*", "covered_by": "CH3*, 10 in the cell, or 7.1 a nm²", "abbreviations": {"Cp": "cyclopentadienyl, C5H5"}, "face": "Al₃Ti(110)", "about": "Part of a network of reactions for the thermal atomic layer deposition of Al3Ti on itself. The slab was cut from the crystal at rev-vdW-DF2's lattice (a = 3.833, c = 8.610 Å), and is 8.1 Å thick, with its lowest 57% of atoms held and Al outermost. In rev-vdW-DF2 it had the lowest surface energy of 23 endings of 9 low-index faces that aren't polar, each in its smallest cell, at chemical potentials midway between those of the film's equilibria with its two neighbouring solids. In rev-vdW-DF2's tests of this slab with Cl, CO and an adatom, a finer k-mesh than the energies' moved an energy of adsorption by up to 0.03 eV (1.9%), a wider cell (where the site was the same) by 0.007 eV (0.5%), and more held layers by 0.07 eV (4.5%), where the percentages are of those energies' mean size.", "method": "Plane-wave PAW DFT in our DFT code. rev-vdW-DF2 made the structures and vibrations, from starts that learned potentials proposed, and r²SCAN+rVV10, optB88-vdW and RPBE are single points on those structures. optB88-vdW is close kin to rev-vdW-DF2, so their agreement shows little. RPBE has no dispersion, so it binds large fragments too weakly, to the slab and to each other. A star marks what is adsorbed. Energies are electronic, with no zero-point energy unless they say so. PET-MAD ran with D3 dispersion. The slab is Al66Ti18, with its lowest 48 atoms held, in a cell of 1.40 nm² by 27.5 Å, with a dipole correction. Its k-mesh is 2×2 shifted for structures and 3×3 shifted for energies, which are extrapolated from a Gaussian smearing of 0.2 eV. Each energy had a search for lower electronic states. rev-vdW-DF2's also tested for a magnet, and the other methods have spin only where it found one. In a bond or a structure the slab's atoms are marked (s) and the layer's (l), and z is from the slab's highest atom under the layer alone. Atoms count as bonded within 1.22 times the sum of their covalent radii plus 0.1 Å, and hollows of different stacking aren't told apart. Wavenumbers are with the slab held still, so by the reduced mass the stretch of a bond to one of its atoms is too low, by up to about half where that atom is much the lighter. The layer is held still too, so the stretch of a heavy atom's bond to one of its light atoms can be several times too low. The layer's copies are spectators, and whatever the equation names is added to them. Every structure has that same count, which stay whole on the slab but are arranged anew, and its energy is taken against the layer alone, as its own search arranged it, which needn't be the lowest way. What is added can squeeze the spectators into the rest of a small cell, which can cost more than on a wide face at this coverage. Only a metal atom that is added, bare or in a complex, may bond to spectators, and not if one of its ligands is their like. Any other bond to one counts as another species, and so as another step. Whether such a layer would form, or last at a process's temperature, isn't tested here. Each reactant and product is at its lowest found, in a cell of its own with the whole layer. But TiCpCl3* was sought by landing the free molecule, so a lower form may lie behind a barrier. A path may pass through such a form, and the values still count from the given one.", "the_layer_alone_in_rev-vdW-DF2": {"copies_by_their_bonds": {"C to 1 Al": 10}}, "search": "The learned potential PET-MAD began 64 scans, and refined the lowest. DFT tried 2 of its lowest paths, and a lower one may exist. Moves between sites, of the spectators too, are taken to be faster than the step.", "known_errors": ["Against 15 barriers of small molecules on Ru, Rh, Ir and NiAl, derived from measurements (three are those of functionals that match molecular beams, one of them RPBE), the mean absolute error was 0.41 eV (46% of the mean size) in rev-vdW-DF2, 0.50 (55%) in r²SCAN+rVV10, 0.35 (39%) in optB88-vdW and 0.16 (18%) in RPBE. On average rev-vdW-DF2 put the 7 from the gas 0.56 eV (77%) too low, the 5 splittings on the surface 0.29 eV (31%) too low and the 3 recombinations 0.28 eV (22%) too high. In rev-vdW-DF2, 29 differences between them of over 0.2 eV (0.87 on average) were 58% off, and 86% had the right sign. So rev-vdW-DF2 missed our pass mark (0.2 eV and 25%, with differences under 50% off and 85% right in sign). RPBE met it. Trends between faces are barely tested. No measured case had a halogen, a precursor or a large ligand, or was on Mo or a silicide.", "In all 26 whole reactions that were checked against tabulated enthalpies (of metal halides, carbonyls and RuO₄), all four methods put the way from the gaseous precursor to the film too far uphill, by a mean 1.6 to 1.9 eV a molecule (47% to 57% of the mean size). Their spread doesn't show this error, and how it's shared among the steps is unknown.", "That check is of clean faces. Among spectators only two values were checked, water's binding among O on Ru and CO's barrier to burning among O on Rh (with 0.44 of a layer, against the measured 0.5), and the mean absolute error was 0.18 eV (20% of the mean size) in rev-vdW-DF2, 0.33 (37%) in r²SCAN+rVV10, 0.18 (21%) in optB88-vdW and 0.27 (30%) in RPBE. These are too few for a pass.", "A lower arrangement may exist. A fragment that is no step's reactant has seldom had such a start.", "Of 161 random states and tops on covered faces, a search twice as long from another seed found one lower by over 0.1 eV for 29 (18%), by 1.12 eV at most, and only a higher one for 25. It found one for 1 of the 2 that had none.", "In 14 random cases with no spin in the narrower cells, VASP's r²SCAN+rVV10 gave the saddles' heights over their two ends within 0.008 eV of this program's on average (1.0% of their mean size), and 0.04 eV at worst."], "outcome": "On the lowest proposed path DFT couldn't converge this step's saddle, so the barrier is only an estimate, which may be too high or too low. The top is no stationary point: DFT relaxed it with its reacting coordinates held where PET-MAD's path was highest, and with springs on any other bond within the adsorbate that was about to part. ", "in_rev-vdW-DF2": {"apart": {"TiCpCl3*": "it lies clear of the slab"}, "at_the_top": {"bonds_to_the_slab_Å": {"Ti1–Al(s)": [2.77, 2.84, 3.24], "Ti1–Ti(s)": [3.26], "Cl13–Al(s)": [2.3]}, "own_bonds_Å": {"C2–C4": 1.41, "C4–C6": 1.46, "C6–C8": 1.37, "C2–C10": 1.4, "C8–C10": 1.46, "Ti1–Cl12": 2.26, "Ti1–Cl13": 2.65, "Ti1–Cl14": 2.32}, "bader_charge_e": "not given, as its basins were doubtful", "work_function_eV": {"the_layer_alone": 4.5, "with_it": 5.05}, "moment_of_the_cell_μB": 0.83, "wavenumbers_cm-1": "14 28 42 57 74 88 91 99 102 134 137 151 161 185 198 263 331 361 410 512 534 664 695 788 804 854 858 911 962 1001 1044 1115 1186 1254 1345 1367 1485 3103 3117 3126 3137 3144", "to_the_nearest_spectators_Å": ["Ti1–C(l) 2.29", "Cl14–H(l) 2.31", "H11–H(l) 2.49"], "structure_Å": "Ti1 0.00 0.00 1.58; C2 -2.63 2.84 4.67; H3 -1.82 3.57 4.70; C4 -2.51 1.46 4.91; H5 -1.59 0.93 5.15; C6 -3.83 0.85 4.80; H7 -4.05 -0.20 4.95; C8 -4.72 1.85 4.50; H9 -5.80 1.75 4.39; C10 -3.98 3.10 4.42; H11 -4.42 4.08 4.22; Cl12 -2.15 0.45 2.12; Cl13 0.46 2.59 1.88; Cl14 0.90 0.14 3.71; Ti(s) 1.09 0.00 -1.49; Al(s) -1.63 -0.09 -1.22; Al(s) -0.20 -2.18 -0.11; Al(s) -0.17 2.14 -0.28; C(l) -0.15 -2.24 2.04; H(l) 2.40 -1.10 2.44; H(l) -5.21 5.54 2.38"}}, "notes": ["TiCpCl3* is bound differently on the clean face (Cl to 1 Al (×2)), so the two faces' values are of unlike states.", "The clean face's top is no saddle.", "In RPBE the reactant lies above the free molecule at this structure, so barriers and rates from that state mean little there."], "doubts": ["Some of these results are doubtful; see the notes after them."], "notes_on_the_results": {"doubts": ["In rev-vdW-DF2 1 of 7 starts of TiCpCl3* didn't stay as they were. The lowest of those moved an atom of the surface by 2.3 Å, 0.04 eV above the given state.", "TiCpCl3* on the clean face has a moment in r²SCAN+rVV10 that differs from rev-vdW-DF2's by over 2 μB, so that energy may include the slab's own magnetism.", "The top had the program's warning on its electronic state: unconfirmed state.", "The layer itself may not last. In rev-vdW-DF2 a structure of it in which one of the slab's atoms left its site lay 0.38 eV lower, and was set aside.", "The clean face's top has a moment in r²SCAN+rVV10 that differs from rev-vdW-DF2's by over 2 μB, so that energy may include the slab's own magnetism."]}, "run_times": ["a search for a fragment's layers with the learned potential PET-MAD (172 atoms): 10,396 s on 16 vCPUs (AMD EPYC).", "anneals by molecular dynamics, and relaxations with a learned potential, and not DFT (124 atoms): 43 s on one shared H100.", "relaxations with a learned potential, and not DFT (124 atoms): 2 s on one shared H100.", "rev-vdW-DF2 relaxation of a slab in our DFT code, 5 runs (124 atoms): 133 to 323 s each on 16 vCPUs (AMD EPYC, Intel Xeon).", "rev-vdW-DF2 single point on a slab in our DFT code, with a search for lower electronic states, 5 runs (124 atoms): 44 to 579 s each on 16 vCPUs (AMD EPYC, Intel Xeon).", "a search for a fragment's poses with the learned potential PET-MAD (98 atoms): 446 s on 16 vCPUs (AMD EPYC).", "a search for a step's saddles with the learned potential PET-MAD, 2 runs (98 to 138 atoms): 4,908 to 6,211 s each on 16 vCPUs (Intel Xeon).", "a search for a fragment's poses among spectators with the learned potential PET-MAD (138 atoms): 832 s on 16 vCPUs (Intel Xeon).", "rev-vdW-DF2 search for a saddle and its ends in our DFT code, with the learned potential PET-MAD choosing the steps (138 atoms): 6,498 s on 16 vCPUs (Intel Xeon).", "r²SCAN+rVV10 single point on a slab in our DFT code, with a search for lower electronic states, 2 runs (124 atoms): 123 to 219 s each on 16 vCPUs (AMD EPYC, Intel Xeon).", "optB88-vdW single point on a slab in our DFT code, with a search for lower electronic states, 2 runs (124 atoms): 75 to 101 s each on 16 vCPUs (Intel Xeon).", "RPBE single point on a slab in our DFT code, with a search for lower electronic states, 2 runs (124 atoms): 42 to 150 s each on 16 vCPUs (AMD EPYC, Intel Xeon).", "rev-vdW-DF2 single point on a slab in our DFT code, with a search for lower electronic states (138 atoms): 159 s on 32 vCPUs (AMD EPYC).", "r²SCAN+rVV10 single point on a slab in our DFT code, with a search for lower electronic states (138 atoms): 1,307 s on 32 vCPUs (Intel Xeon).", "optB88-vdW single point on a slab in our DFT code, with a search for lower electronic states (138 atoms): 120 s on 32 vCPUs (AMD EPYC).", "RPBE single point on a slab in our DFT code, with a search for lower electronic states (138 atoms): 192 s on 32 vCPUs (Intel Xeon).", "rev-vdW-DF2 force constants of an adsorbate by finite differences in our DFT code, 3 runs (138 atoms): 504 to 966 s each on 16 vCPUs (AMD EPYC, Intel Xeon)."]}